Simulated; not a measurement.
{"formula": "HfZrRu", "space_group": "I4mm", "property": "plasma frequency and Fermi velocity", "method": {"name": "r²SCAN", "program": "The DFT code and BoltzTraP2 26.3.1", "known_error": "In our tests on 28 metals, its plasma frequencies missed the measured ones by 13% in the median and were mostly too high, most of all in the magnets Fe and FeSn, at 1.7 and 2.6 times the measured."}, "notes": ["BoltzTraP2 interpolated the bands from 759 irreducible k-points. The sums over the Fermi surface are at 300 K, without spin–orbit coupling. The plasma frequency is Drude's, unscreened. All electrons are taken to have one mean free path λ, which isn't calculated. Correlations that make electrons heavier are left out."], "structure": {"cell": {"a": 3.268, "c": 10.54}, "sites": [["Hf", "2a", 0, 0, 0], ["Zr", "2a", 0, 0, 0.3041], ["Ru", "2a", 0, 0, 0.6485]], "relaxed_in": "r²SCAN", "starting_structure": "a calculated one from the Alexandria database"}, "values": {"plasma_frequency_eV": 4.45, "rms_fermi_velocity_1e5_m_per_s": 3.95, "resistivity_times_mean_free_path_1e-16_ohm_m2": 10.5, "lowest_plasma_frequency_eV": 3.04, "highest_plasma_frequency_eV": 5.0, "resistivity_times_mean_free_path_along_best_axis_1e-16_ohm_m2": 8.36, "resistivity_times_mean_free_path_along_worst_axis_1e-16_ohm_m2": 21.0}, "ground_state": {"method": "r²SCAN", "program": "dft", "energy_above_hull_meV_per_atom": 104, "magnetic_order": "none"}, "notes_on_the_results": {"notes": ["The plasma frequency is 5.00 eV in the ab plane and 3.04 along c, with a root mean square of 4.45. On their own k-mesh, these sums have 0.91 states per eV and atom at the Fermi level.", "The resistivity times λ is 8.36 × 10⁻¹⁶ Ω m² in the ab plane and 21.0 along c, with a harmonic mean of 10.5."]}, "run_times": {"this_property": ["r²SCAN single point with band energies, 5 runs (3 atoms, 800 k-points): from 11 s (bands at 117 k-points) to 35 s (bands at 759 k-points) on 4 vCPUs (Intel Xeon), summing to 2.0 min.", "BoltzTraP2, band interpolation and Boltzmann transport, 3 runs (3 atoms, 3 bands): from 4 s (338 irreducible k-points) to 6 s (759 irreducible k-points) on 4 vCPUs (AMD EPYC), summing to 15 s.", "Together these used 8.9 vCPU-minutes."]}}